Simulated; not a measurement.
{"formula": "Y5Cu2Au", "space_group": "I4/mcm", "property": "electric field gradients and quadrupole couplings", "method": {"name": "r²SCAN", "program": "dft", "known_error": "These runs use the DFT code's usual PAW data, as the ground state did."}, "notes": ["The gradients are for atoms at rest. Vzz is the tensor's principal value of largest size. A coupling is the size of eQVzz/h, for the isotope's tabulated quadrupole moment Q (Stone, IAEA, INDC(NDS)-0833, 2021). A site's number counts its element's sites in the structure's order.", "Spin–orbit coupling is left out, which can move the gradients at and beside Au. In our tests it moved some heavy elements' by next to nothing, and Bi's in Bi₂Se₃ by over half.", "The gradients are those of the magnetic state, whose order, uneven filling of the orbitals or slight distortion can give a site a gradient or an asymmetry that the structure's symmetry forbids. Where it makes a site's atoms differ, the largest is given. An NQR line leaves out the hyperfine field of that order, which would split it."], "caution": "Some of these results are doubtful; see the notes after them.", "structure": {"cell": {"a": 7.157, "c": 15.392}, "sites": [["Y", "4c", 0, 0, 0], ["Y", "16l", 0.1711, 0.6711, 0.1482], ["Cu", "8h", 0.3796, 0.8796, 0], ["Au", "4a", 0, 0, 0.25]], "relaxed_in": "r²SCAN", "starting_structure": "a calculated one from the Alexandria database"}, "values": {"sites": {"Y1": {"Vzz_1e21_V_per_m2": 5.08, "asymmetry": 0.0}, "Y2": {"Vzz_1e21_V_per_m2": 2.8, "asymmetry": 0.01}, "Cu": {"Vzz_1e21_V_per_m2": 5.52, "asymmetry": 0.88, "isotope": "63Cu", "quadrupole_coupling_size_MHz": 29.4, "highest_NQR_line_MHz": 16.5}, "Au": {"Vzz_1e21_V_per_m2": -4.67, "asymmetry": 0.0, "Vzz_axis": "along c", "isotope": "197Au", "quadrupole_coupling_size_MHz": 61.8, "highest_NQR_line_MHz": 30.9}}}, "ground_state": {"method": "r²SCAN", "program": "dft", "energy_above_hull_meV_per_atom": 48, "magnetic_order": "ferromagnetic", "kind_of_order_is_decided_in_this_method": false}, "notes_on_the_results": {"notes": ["By Löwdin's projections in the DFT code, Au's d orbitals hold 9.54 electrons, and dxy + dx²−y² − (dxz + dyz)/2 − dz² is 0.00, with z along the axis of Vzz. These counts move charge from anions to cations, so they compare only between sites with like neighbours, and to about 0.03 electron. A positive imbalance makes Vzz more positive, but uneven p orbitals, which aren't counted, often outweigh it.", "The gradient at Au is less sure than the known error says. Those of linear gold(I) were 11 to 38% too small, and those of square-planar gold(III) up to 1.9 mm/s off, most of all where the measured one is near zero.", "At Y1, Y2 and Cu, a coarser mesh of k-points may change the gradient by up to a quarter, or by 0.04 × 10²¹ V/m² where it is small.", "Where the asymmetry is near 1, Vzz's sign and axis say little.", "The remaining notes are on the crystal's structure and ground state.", "The magnetic order is undecided, since the lowest states are too close to rank with confidence. DFT often gives a metal weak moments that the real one lacks, so this one's may not be real."]}, "run_times": {"this_property": ["r²SCAN single point with electric field gradients (16 atoms, 600 k-points, spin-polarised): 3.7 min on 16 vCPUs (Intel Xeon).", "r²SCAN single point with electric field gradients on a coarser k-mesh as a check (16 atoms, 245 k-points, spin-polarised): 6.4 min on 4 vCPUs (Intel Xeon).", "r²SCAN single point (16 atoms, 245 k-points, spin-polarised): 54 s on 16 vCPUs (AMD EPYC).", "Together these used 99 vCPU-minutes."]}}